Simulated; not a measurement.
{"formula": "NaGeTaO5", "space_group": "C2/c", "property": "vacancy", "of": {"defect": "Ge vacancy", "charge": 0}, "method": {"name": "r²SCAN supercell, relaxed in a fixed cell", "program": "dft", "known_error": "In 25 pure metals the vacancy's energy was 0.3 eV from the measured one on average and up to 1.1 eV off, and five vacancies other than O's in compounds with a gap were 0.2 to 1.1 eV too low; no alloy or metallic compound was checked, and of magnetic compounds only two oxides, whose O vacancies were 0.3 and 0.9 eV too high."}, "notes": ["It is in a supercell of 80 atoms that repeats every 10.4 Å.", "In the compound the chemical potential of Ge is at most its element's, and wherever it is lower, the vacancy costs less by as much.", "Only the neutral defect was calculated, though in a crystal with a gap a charged one may cost less.", "The values leave out spin–orbit coupling.", "The remaining notes are on the crystal's structure and ground state.", "In a wide-gap oxide of Ti, V, Nb, Ta, Mo or W, the gap in r²SCAN is typically 0 to 15% below the measured edge of absorption, by our tests."], "caution": "Some of these results are doubtful; see the notes after them.", "structure": {"cell": {"a": 6.851, "b": 8.914, "c": 7.412, "beta": 114.89}, "sites": [["Na", "4e", 0, 0.3264, 0.25], ["Ge", "4e", 0, 0.6823, 0.25], ["Ta", "4a", 0, 0, 0], ["O", "4e", 0, 0.0665, 0.25], ["O", "8f", 0.0976, 0.2058, 0.6118], ["O", "8f", 0.1957, 0.4391, 0.911]], "relaxed_in": "r²SCAN", "starting_structure": "a measured one from the Crystallography Open Database"}, "values": {"formation_energy_with_its_atom_put_in_its_element_eV": 9.07, "the_same_with_no_atom_moved_eV": 12.19, "element_as": "Ge (space group Fd-3m)", "change_of_net_moment_muB": 2.0}, "ground_state": {"method": "r²SCAN", "program": "dft", "energy_above_hull_meV_per_atom": 0, "magnetic_order": "none"}, "notes_on_the_results": {"notes": ["Those differ slightly, which adds to the error of any difference between the runs, and can by itself fail a check.", "Relaxing moves the nearest atoms: 4 O by between 0.48 Å inwards and 0.23 Å outwards. That counts only the distance from the site, and the whole move is up to 1.47 Å. The distances that shorten by 0.4 Å or more, to under 3.6 Å, are 1 O–O from 2.85 to 1.21 Å, 1 Na–O from 2.70 to 2.29 Å, 1 Na–O from 3.46 to 2.50 Å, 2 Ge–Na from 3.71 to 3.29 Å, 2 Na–O from 3.46 to 2.85 Å, 1 Na–O from 3.67 to 3.25 Å and 9 more, which may include new bonds. One further Na atom moves by 0.9 Å.", "The crystal's gap in r²SCAN is 4.06 eV, and the vacancy leaves 4.0 electrons in it, about 0.4 eV above the valence band, and 2.0 empty states in it, about 2.0 eV above the valence band. Further filled levels lie up to about 0.2 eV above the valence band.", "Many real oxides, nitrides and halides trap a hole on one or two anions beside a cation's vacancy, and a functional without exact exchange tends to spread it. So such a vacancy's empty levels may lie much deeper in the gap, and nothing here shows that it is a shallow acceptor.", "One Na lies 6.9 Å away, about as far as the supercell reaches, yet its bond to one O, which is 6.2 Å from the defect, goes from 2.50 to 2.65 Å. So the distortion may be that of the defect and its copies together, and a lone one's may differ. A learned potential (PET-OMat) gave DFT its first guess. It also pushed the atoms around this vacancy to look for other minima, and the lowest that it reached in that way led DFT to a higher form. Eight further starting structures for DFT had a new bond or two between the vacancy's anions, or one anion moved into the empty site. One of the first kind gave the lowest form. Also relaxed: the same site from a pushed guess, 0.03 eV higher (its largest move is O's 1.49 Å, its shortest new contact is O–O at 1.20 Å and its highest filled level lies about 0.5 eV above the valence band); the same site from a starting structure with an anion in the empty site, 0.42 eV higher (its largest move is O's 1.73 Å, its shortest new contact is O–O at 1.42 Å and its highest filled level lies about 1.5 eV above the valence band); the same site from a starting structure with bonded anions, 0.56 eV higher (its largest move is O's 1.86 Å, its shortest new contact is O–O at 1.43 Å and its highest filled level lies about 1.6 eV above the valence band); the same site from a starting structure with bonded anions, 0.66 eV higher; the same site from a starting structure with an anion in the empty site, 0.77 eV higher; the same site from the undistorted crystal, 0.97 eV higher; the same site from a starting structure with bonded anions, 2.10 eV higher; the same site from a starting structure with bonded anions, 2.55 eV higher."]}, "run_times": {"this_property": ["The learned potential PET-OMat, relaxations of a supercell with a vacancy (79 atoms, 1 defect position): 1.7 min on 16 vCPUs (Intel Xeon).", "r²SCAN relaxation in a fixed cell, 13 runs (8 k-points): from 42 s (80 atoms, 7 steps) to 2.3 min (79 atoms, spin-polarised, 12 steps) on 16 vCPUs (AMD EPYC), summing to 20 min.", "r²SCAN single point, 24 runs (79 atoms, spin-polarised): from 31 s (8 k-points) to 2.6 min (3×3×3 k-mesh) on 16 vCPUs (AMD EPYC), summing to 20 min.", "r²SCAN single point, 2 runs (16 atoms): 10 s (40 k-points) and 21 s (135 k-points) on 4 vCPUs (AMD EPYC).", "r²SCAN single point, 3 runs (79 atoms, 8 k-points, spin-polarised): 2.3 to 44 min each on 16 vCPUs (AMD EPYC), summing to 86 min.", "Together these used 34 vCPU-hours.", "Its runs, timed or not, include those on the perfect crystal, but not any shared ones behind its element's energy."]}}